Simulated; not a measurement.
{"formula": "Mg2SnF6", "space_group": "P-31m", "property": "band gap under pressure", "method": {"name": "r²SCAN, from cells of slightly less and more volume with the shape and atoms relaxed, at 0 K", "program": "dft", "known_error": "In our tests of r²SCAN on nine mostly stiff crystals without moments, the gap's dE/d ln V was on average 1.0 eV from the measured one and its dE/dP 7 meV per GPa, though a soft crystal's error per GPa can be many times that."}, "notes": ["The slopes leave out spin–orbit coupling, which can change them.", "The remaining notes are on the crystal's structure and ground state.", "The gap of a halide in r²SCAN is typically 25 to 35% too narrow, by our tests."], "caution": "Some of these results are doubtful; see the notes after them.", "structure": {"cell": {"a": 5.255, "c": 5.095}, "sites": [["Mg", "2c", "1/3", "2/3", 0], ["Sn", "1b", 0, 0, 0.5], ["F", "6k", 0.3669, 0, 0.2109]], "relaxed_in": "r²SCAN", "starting_structure": "a calculated one from the Alexandria database"}, "values": {"gap_slope_with_pressure_meV_per_GPa": null, "gap_slope_with_log_volume_eV": null, "least_direct_gap_slope_with_log_volume_eV": 4.42, "hydrostatic_bulk_modulus_GPa": 73.4}, "ground_state": {"method": "r²SCAN", "program": "dft", "energy_above_hull_meV_per_atom": 66, "band_gap_eV": 4.65, "band_gap_with_spin_orbit_eV": 4.59, "magnetic_order": "none"}, "notes_on_the_results": {"notes": ["With 2% less and more volume (steps of 0.02 in ln V), and the shape and atoms relaxed, the pressure changes by +1.52 and −1.42 GPa, which is a bulk modulus of 73.4 GPa. Each 1% of volume changes a by 0.21% and c by 0.58%.", "The r²SCAN gap changes by −110 meV when squeezed and by +84 meV when stretched. Those make no single slope, as the bottom of the conduction bands moves to another k-point when stretched. The squeezed side alone gives a dE/d ln V of 5.49 eV and the stretched side 4.20, and neither counts as a result.", "The least direct gap changes by −93 meV when squeezed and by +84 meV when stretched, so its dE/d ln V is 4.42 eV and its dE/dP is −60.2 meV per GPa."]}, "run_times": {"this_property": ["r²SCAN relaxation in a fixed cell, 7 runs (9 atoms, 392 k-points): from 5 s (1 step) to 9 s (3 steps) on 16 vCPUs (AMD EPYC), summing to 47 s.", "r²SCAN single point with band energies, 3 runs (9 atoms, bands at 40 k-points): from 5 s (96 k-points) to 7 s (81 k-points) on 4 vCPUs (AMD EPYC), summing to 19 s.", "Together these used 14 vCPU-minutes."]}}